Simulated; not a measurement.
{"formula": "HfTaCAs", "space_group": "P-6m2", "property": "optical response and colour of a metal", "method": {"name": "r²SCAN", "program": "dft", "known_error": "In our tests on 21 metals, its reflectance near 633 nm missed the measured one by 4 percentage points in the median, but by 19 to 28 in copper, TiN and AuAl₂, and in an earlier test by 38 in VN."}, "notes": ["The spectrum is that of independent particles, without local fields or spin–orbit coupling. The free electrons' damping isn't calculated, but taken as 0.1 eV. The transitions between bands are smeared by 0.1 eV, and their lifetimes, which would smooth peaks and dips, are left out.", "A reflectance is a flat surface's at normal incidence, and the colour is that of its mirror reflection in daylight. They and ε are means over polarisations. The film is free-standing and has that mean ε, and the sunlight is AM1.5G. The sphere is far smaller than the wavelength, and a value for a range is a mean over photon energy. The dip is the lowest clear local minimum from 390 to 750 nm, and its place is only rough.", "The lowest plasmon is taken as the first energy at which ε₁ rises through zero with an ε₂ under 2, or under 5 if that zero is sharp. The strongest peak of energy loss can lie far higher. Over 8 eV ε₁ often grazes zero, so the plasmon can be many eV wide, and another zero could have counted. Its energy hasn't been tested against measurement."], "caution": "The crystal's structure or ground state is in some doubt; see the notes after the results.", "values": {"unscreened_plasma_energy_of_free_electrons_eV": 2.44, "least_unscreened_plasma_energy_over_polarisations_eV": 2.21, "polarisation_of_plasmon_and_onset": "across c", "lowest_plasmon_eV": 21.26, "interband_onset_eV": null, "reflectance_percent": {"450 nm": 41, "550 nm": 50, "633 nm": 56, "650 nm": 57}, "permittivity_at_633_nm": {"ε1": -1.4, "ε2": 21}, "dip_in_reflectance": {"wavelength_nm": 450, "reflectance_percent": 40}, "interband_ε2": {"0.5 eV": 54, "0.75 eV": 42, "1 eV": 41, "1.25 eV": 36, "1.5 eV": 30, "2 eV": 20, "3 eV": 14, "5 eV": 9.8}, "plasmonic_quality_−ε1/ε2_at_633_nm": 0.07, "colour_CIELAB": {"L*": 76, "a*": 2, "b*": 10, "C*": 10}, "sunlight_absorbed_by_an_opaque_piece_percent": 45, "daylight_through_a_10_nm_film_percent": 27, "width_of_hyperbolic_range_eV": 0.0, "absorption_of_a_small_sphere_in_water_um2_per_um3": {"400 to 700 nm": 15, "700 to 1350 nm": 4.2}, "mean_interband_ε2_from_800_to_2500_nm": 40}, "structure": {"cell": {"a": 3.369, "c": 12.094}, "sites": [["Hf", "2g", 0, 0, 0.3449], ["Ta", "2h", "1/3", "2/3", 0.149], ["C", "2i", "2/3", "1/3", 0.2438], ["As", "1a", 0, 0, 0], ["As", "1d", "1/3", "2/3", 0.5]], "relaxed_in": "r²SCAN", "starting_structure": "a calculated one from the Open Quantum Materials Database"}, "ground_state": {"method": "r²SCAN", "program": "dft", "energy_above_hull_meV_per_atom": 13, "magnetic_order": "none"}, "notes_on_the_results": {"notes": ["The free electrons' plasma energy is 2.44 eV (2.6 across c and 2.2 along c). The plasmon is given for light polarised across c, where the crystal conducts best. That polarisation's ε₁ first rises through zero at 0.35 eV, but with an ε₂ of 67 that is too damped to count as a plasmon. The lowest zero that is sharp, or has little loss, is the plasmon at 21.26 eV.", "Up to 8 eV, the mean ε₂ of the transitions between bands has a local peak of 16 at 4.0 eV. For light polarised across c, the ε₂ of the transitions between bands is already over 1 at 0.3 eV, the lowest energy that is looked at, so no onset is given. A clear window, in which it stays under 1 just above the plasmon, is looked for only where the plasmon lies under 5 eV.", "At 633 nm, by axis, ε is −3.0 + 21i across c and 1.8 + 21i along c. Depending on the polarisation, it reflects 57% across c and 53% along c, a contrast of 5 points by the unrounded values.", "The absorption of a small sphere of it in water has no strong, clear peak between 0.5 and 5 eV, but rises to 47 μm² per μm³ by 5 eV. The sphere's plasmon needs ε₁ near −3.5 and a small ε₂.", "From 4.63 eV to 5.62 eV, ε₁ is negative for one polarisation and positive for another, and that is the widest of several such stretches. But to count as hyperbolic it has to be larger in size than ε₂ in both, and no such range is 0.05 eV wide. Within that stretch it comes nearest at 5.08 eV, where ε is 1.2 + 9.6i across c and −0.91 + 10i along c.", "The remaining notes are on the crystal's structure and ground state.", "Another structure of this formula, one from OQMD in space group P-3m1, lies 13 meV per atom below the crystal."]}, "run_times": {"this_property": ["r²SCAN single point with independent-particle optics (8 atoms, 676 k-points, 116 bands, k·p interpolation between the k-points): 1.8 min on 4 vCPUs (Intel Xeon)."]}}